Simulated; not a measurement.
{"formula": "Sc5Sn3", "space_group": "P6_3/mcm", "property": "surface energy and work function", "of": {"face": "(1 0 -1 0)", "termination": "Sn, with Sc at 0.44 Å beneath it as cut"}, "method": {"name": "r²SCAN on a slab", "program": "dft", "known_error": "In our r²SCAN tests, work functions were 0.2 eV too low on average and up to 0.7 (37 faces of 16 crystals), and five elements' mean surface energies within 21% of measurement; compounds' are untested."}, "notes": ["The surface stress is rough: in our test on one face of a metal, it went from 0.8 to 1.9 N/m with the mesh and the thickness.", "The cut breaks 23.4 Sc–Sn (3.01 to 3.11 Å), 15.6 Sc–Sc (3.62 Å) and 7.8 Sn–Sn (3.53 Å) bonds per nm², for the two new faces together.", "The slab is bare and stoichiometric. A learned potential (PET-OMat) chose its cut and starting positions, from which r²SCAN relaxed it. A reconstruction may have been missed, and no other thickness was tried.", "The values leave out spin–orbit coupling."], "values": {"surface_energy_J_per_m2": 1.3, "work_function_eV": 4.5, "tensile_surface_stress_averaged_over_directions_N_per_m": 1.6, "outer_atoms_move_out_from_slab_middle_A": {"Sn": 0.05}}, "structure": {"cell": {"a": 8.424, "c": 6.094}, "sites": [["Sc", "4d", "1/3", "2/3", 0], ["Sc", "6g", 0.2372, 0, 0.25], ["Sn", "6g", 0.606, 0, 0.25]], "relaxed_in": "r²SCAN", "starting_structure": "a measured one from the Crystallography Open Database", "slab": {"atoms": 32, "thickness_A": 14.6, "surface_cell": {"a": 6.09, "b": 8.42, "gamma": 90.0}}}, "ground_state": {"method": "r²SCAN", "program": "dft", "energy_above_hull_meV_per_atom": 0, "magnetic_order": "none"}, "run_times": {"this_property": ["The learned potential PET-OMat, first guess at the structure, which DFT may not use (16 atoms): 12 s on 4 vCPUs (AMD EPYC).", "The learned potential PET-OMat, screening and relaxations of candidate slabs, 3 runs (at most 112 atoms): from 62 s (1 face) to 2.9 min (12 faces) on 16 vCPUs (AMD EPYC), summing to 5.3 min.", "r²SCAN relaxation in a fixed cell, 4 runs (cell with vacuum): from 28 s (32 atoms, 25 k-points, 5 steps) to 1.8 min (48 atoms, 20 k-points, 5 steps) on 16 vCPUs (AMD EPYC), summing to 3.5 min.", "r²SCAN single point, 7 runs: from 15 s (16 atoms, 539 k-points) to 2.1 min (48 atoms, 42 k-points, cell with vacuum) on 16 vCPUs, summing to 5.2 min.", "Together these used 3.8 vCPU-hours.", "These runs were for 4 cuts of its faces together."]}}